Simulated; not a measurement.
{"formula": "Pb2EuS3", "space_group": "P-3m1", "property": "plasma frequency and Fermi velocity", "method": {"name": "r²SCAN+rVV10", "program": "The DFT code and BoltzTraP2 26.3.1", "known_error": "In our tests on 28 metals, its plasma frequencies missed the measured ones by 13% in the median and were mostly too high, most of all in the magnets Fe and FeSn, at 1.7 and 2.6 times the measured."}, "notes": ["BoltzTraP2 interpolated the bands from 362 irreducible k-points. The sums over the Fermi surface are at 300 K, without spin–orbit coupling. The plasma frequency is Drude's, unscreened. All electrons are taken to have one mean free path λ, which isn't calculated. Correlations that make electrons heavier are left out.", "These are the figures of the magnetic order that is given, and can change much with that order.", "The remaining notes are on the crystal's structure and ground state.", "r²SCAN can make the volume of a compound of divalent Eu 5% too small."], "caution": "Some of these results are doubtful; see the notes after them.", "structure": {"cell": {"a": 4.191, "c": 10.284}, "sites": [["Pb", "2d", "1/3", "2/3", 0.3322], ["Eu", "1a", 0, 0, 0], ["S", "1b", 0, 0, 0.5], ["S", "2d", "1/3", "2/3", 0.8407]], "relaxed_in": "r²SCAN+rVV10", "starting_structure": "a calculated one from the Open Quantum Materials Database"}, "values": {"plasma_frequency_eV": 0.35, "rms_fermi_velocity_1e5_m_per_s": 1.74, "resistivity_times_mean_free_path_1e-16_ohm_m2": null, "lowest_plasma_frequency_eV": 0.22, "highest_plasma_frequency_eV": 0.4, "resistivity_times_mean_free_path_along_best_axis_1e-16_ohm_m2": 819, "resistivity_times_mean_free_path_along_worst_axis_1e-16_ohm_m2": null, "spin_polarisation_of_current_percent": 20}, "ground_state": {"method": "r²SCAN+rVV10", "program": "dft", "energy_above_hull_meV_per_atom": 15, "magnetic_order": "ferromagnetic", "kind_of_order_is_decided_in_this_method": false}, "notes_on_the_results": {"notes": ["The plasma frequency is 0.40 eV in the ab plane and 0.22 along c, with a root mean square of 0.35.", "The resistivity times λ is 819 × 10⁻¹⁶ Ω m² in the ab plane and 2400 along c, with a harmonic mean of 1000. A product of over 999 isn't given as a value, since it is only rough, and the k-mesh's noise can make it far too low.", "The mean plasma frequency is 0.27 eV for the majority spin and 0.22 eV for the minority spin, which add in squares. In these sums the two spins have 0.03 and 0.00 states per eV and atom. With one relaxation time, the current's spin polarisation is 20%, in favour of the majority spin.", "r²SCAN+rVV10 puts europium's filled 4f states too high, so the real crystal may be a semiconductor, with no Fermi surface.", "In this method it has few carriers, whose number rests on a slight overlap of the bands, so these figures are only rough.", "The remaining notes are on the crystal's structure and ground state.", "The magnetic order is undecided, since the lowest states are too close to rank with confidence.", "r²SCAN puts europium's filled 4f states too high, which often closes a gap, and then makes its magnetic order unreliable. In that functional the crystal's electrons nearly fill whole bands, so the real one may well be a semiconductor.", "Spin–orbit coupling takes the ground state's density of states at the Fermi level from 0.06 to 0.00 per eV per atom.", "r²SCAN+rVV10 can choose the wrong magnetic order in a metal."]}, "run_times": {"this_property": ["r²SCAN+rVV10 single point with band energies, 5 runs (6 atoms, 576 k-points, spin-polarised): from 7 s (bands at 168 k-points) to 23 s (bands at 320 k-points) on 16 vCPUs, summing to 81 s.", "BoltzTraP2, band interpolation and Boltzmann transport, 3 runs (6 atoms, 9 bands): from 7 s (68 irreducible k-points) to 9 s (362 irreducible k-points) on 4 vCPUs (AMD EPYC), summing to 24 s.", "Together these used 23 vCPU-minutes."]}}